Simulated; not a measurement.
{"formula": "Li2PtO3", "space_group": "C2/m", "property": "dielectric response", "method": {"name": "r²SCAN perturbation theory, at 0 K", "program": "dft", "known_error": "In our tests against measurements, in r²SCAN, electronic permittivities over 5, in transition metals' compounds, were typically 16% too high (12 crystals), and static ones under 20 in those compounds were 13% off (10, mostly measured at room temperature)."}, "notes": ["The indices and the reflectance, at normal incidence, hold well below the gap and above the vibrations, and the polarisability is by Clausius and Mossotti's relation. A single permittivity is a mean over directions, and the single index and the reflectance follow from the mean electronic permittivity. The principal indices are listed lowest first, and the birefringence is their spread.", "Tensors have x along a and y in the plane of a and b, and a Born tensor is that of the atom at its site's listed position, with a row for each direction of the field. An element's sites are numbered in the structure's order.", "The listed frequencies are harmonic, at Γ and transverse, with each degenerate set given once. Stability away from Γ wasn't calculated.", "The values leave out spin–orbit coupling.", "The remaining notes are on the crystal's structure and ground state.", "In our tests on compounds of Rh, Ir, Pd, Pt or Au with oxygen or a halogen, the gap in r²SCAN was typically 30 to 50% narrower than HSE06's, which may itself be too wide."], "caution": "Some of these results are doubtful; see the notes after them.", "structure": {"cell": {"a": 5.195, "b": 8.986, "c": 5.071, "beta": 110}, "sites": [["Li", "2a", 0, 0, 0], ["Li", "2d", 0, 0.5, 0.5], ["Li", "4g", 0, 0.3372, 0], ["Pt", "4h", 0, 0.1667, 0.5], ["O", "4i", 0.2319, 0, 0.7357], ["O", "8j", 0.249, 0.1735, 0.2668]], "relaxed_in": "r²SCAN", "starting_structure": "a calculated one from the Open Quantum Materials Database"}, "values": {"static_permittivity": 17.8, "electronic_permittivity": 5.04, "ionic_permittivity": 12.8, "refractive_index": 2.25, "principal_refractive_indices": [1.96, 2.366, 2.385], "birefringence": 0.424, "reflectance_below_the_gap": 0.147, "electronic_polarisability_Å3_per_formula_unit": 7.62, "static_permittivity_tensor": [[22.6, 0, -0.6], [0, 18.3, 0], [-0.6, 0, 12.6]], "electronic_permittivity_tensor": [[5.69, 0, -0.01], [0, 5.6, 0], [-0.01, 0, 3.84]], "born_charges_e": [{"site": "Li1", "mean": 1.34, "tensor": [[0.77, 0, 0.08], [0, 1.57, 0], [0.05, 0, 1.67]]}, {"site": "Li2", "mean": 1.1, "tensor": [[1.4, 0, 0.02], [0, 1.41, 0], [0, 0, 0.48]]}, {"site": "Li3", "mean": 1.34, "tensor": [[1.39, 0, -0.03], [0, 0.97, 0], [-0.02, 0, 1.67]]}, {"site": "Pt", "mean": 2.68, "tensor": [[3.33, 0, -0.01], [0, 3.28, 0], [0.01, 0, 1.43]]}, {"site": "O1", "mean": -1.79, "tensor": [[-1.34, 0, -0.84], [0, -2.58, 0], [-0.46, 0, -1.43]]}, {"site": "O2", "mean": -1.73, "tensor": [[-2.23, -0.58, 0.41], [-0.47, -1.58, -0.69], [0.23, -0.39, -1.37]]}], "infrared_active_frequencies_cm-1": [153, 185, 215, 265, 290, 307, 333, 339, 370, 385, 394, 400, 517, 518, 561, 572, 574, 581], "permittivity_that_each_adds": [4.23, 2.94, 1.55, 0.02, 0.02, 0.06, 0.08, 0.01, 0.42, 0.5, 0.54, 0.78, 0.64, 0.62, 0.15, 0.11, 0.15, 0.0], "other_optical_frequencies_cm-1": [155, 238, 244, 266, 280, 299, 319, 351, 383, 479, 528, 536, 564, 574, 606], "highest_polar_longitudinal_frequency_cm-1": 667}, "ground_state": {"method": "r²SCAN", "program": "dft", "energy_above_hull_meV_per_atom": 0, "magnetic_order": "none"}, "notes_on_the_results": {"notes": ["The k-mesh may be coarse for the vibrations. It wasn't refined further, since a small error in their forces would change the static permittivity by under 4%.", "Of the 12.8 that the ions add to the mean permittivity, 4.23 comes from the vibration at 153 cm⁻¹ (kinetic energy 95% Li), 2.94 from that at 185 cm⁻¹ (95% Li) and 1.55 from that at 215 cm⁻¹ (87% Li). The polar vibrations' mean frequency, weighted by what each adds and taken over inverse squares, is 199 cm⁻¹.", "The lowest optical vibration's kinetic energy is 95% Li, and the highest one's 100% O.", "The structure's symmetry forbids piezoelectricity."]}, "run_times": {"this_property": ["r²SCAN DFPT Γ-point phonons, permittivity and Born charges with their ground state (12 atoms, 135 k-points, further k-points of its own for the field's response): 32 s on 16 vCPUs (Intel Xeon)."]}}